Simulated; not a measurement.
{"formula": "BaSnGe3O9", "space_group": "P-6c2", "property": "relaxed structure and formation energy", "method": {"name": "r²SCAN", "program": "dft", "known_error": "On oxides and halides in our tests, it missed measured formation enthalpies by 0.07 eV per atom and volumes by 1% on average. Its competing phases and elements may have used any of our builds. Put on one zero, their energies agreed within 0.13 meV per atom in nine of ten, but about one magnetic run in fifty ended in another state."}, "notes": ["A learned potential took the relaxation's first steps, and DFT finished it. No distortion of lower symmetry was looked for, except any that an order of spins or orbitals brings, so the crystal may be unstable against one.", "The values with spin–orbit coupling rest on a further run, with no atom moved. All the others leave it out.", "The hull is built from a list of measured and predicted phases of these elements, in the same method. Most of those were relaxed by a learned potential and then loosely by DFT, which in a few left the potential's cell as it was.", "A label such as O1 counts that element's sites, in the structure's order.", "The formation energy is relative to bcc Ba, grey Sn, diamond Ge and O₂ molecules.", "Our list of phases has no other structure of this formula, so none was compared.", "The gap in r²SCAN is typically 20 to 30% too narrow, by our tests."], "structure": {"cell": {"a": 6.927, "c": 10.302}, "sites": [["Ba", "2a", 0, 0, 0], ["Sn", "2c", "1/3", "2/3", 0], ["Ge", "6k", 0.4453, 0.0389, 0.25], ["O", "6k", 0.3979, 0.268, 0.25], ["O", "12l", 0.0989, 0.4092, 0.1091]], "relaxed_in": "r²SCAN", "before_relaxation": {"source": "a measured one from the Crystallography Open Database", "space_group": "P-6c2", "cell": {"a": 6.894, "c": 10.233}, "sites": [["Ba", "2a", 0, 0, 0], ["Sn", "2c", "1/3", "2/3", 0], ["Ge", "6k", 0.4437, 0.0383, 0.25], ["O", "6k", 0.4087, 0.2723, 0.25], ["O", "12l", 0.1057, 0.4233, 0.109]]}}, "values": {"formation_energy_eV_per_atom": -2.089, "energy_above_hull_meV_per_atom": 7, "cohesive_energy_eV_per_atom": 5.13, "band_gap_eV": 3.72, "gap_is_direct": false, "least_direct_gap_eV": 3.83, "density_g_per_cm3": 4.79, "volume_Å3_per_atom": 15.29, "magnetic_order": "none", "formation_energy_with_spin_orbit_eV_per_atom": -2.087, "band_gap_with_spin_orbit_eV": 3.71, "least_direct_gap_with_spin_orbit_eV": 3.83, "dimensions_of_bonding": 3, "is_polar": false, "nearest_neighbours_Å": {"Ge–O": 1.73, "Sn–O": 2.05, "Ba–O": 2.8}, "neighbours": {"Ba": "12 O (6 at 2.80 and 6 at 3.54 Å)", "Sn": "6 O at 2.05 Å [SnO₆ octahedron, angles 82 to 93°]", "Ge": "4 O (2 at 1.73, 1 at 1.76 and 1 at 1.77 Å) [GeO₄ tetrahedron, angles 102 to 114°]", "O1": "2 Ge at 1.76 and 1.77 Å (129° apart) and 2 Ba at 3.54 Å", "O2": "1 Ge at 1.73 Å, 1 Sn at 2.05 Å (Ge–O–Sn 132°) and 1 Ba at 2.80 Å"}, "shortest_distances_of_other_pairs_Å": {"Ge–Ge": 3.19, "Sn–Ge": 3.45, "Ba–Ge": 3.92, "Ba–Sn": 4.0}, "lowest_mixture_of_other_formulas": [{"formula": "BaGe4O9", "space_group": "P321", "share_of_atoms": 0.667, "formation_energy_eV_per_atom": -2.097, "structure_is_from": "the Materials Project"}, {"formula": "SnO2", "space_group": "P4_2/mnm", "share_of_atoms": 0.214, "formation_energy_eV_per_atom": -1.869, "structure_is_from": "the Materials Project"}, {"formula": "BaGeO3", "space_group": "C2/c", "share_of_atoms": 0.119, "formation_energy_eV_per_atom": -2.502, "structure_is_from": "OQMD"}], "energy_above_that_mixture_meV_per_atom": 7}, "measured": ["Measured at an unlisted temperature: a = 6.894 Å and c = 10.233 Å (Choisnet et al., Journal of Solid State Chemistry, 1972; COD 1001078). The relaxed volume is 1.6% larger. In the measured cell, the relaxed fractional coordinates put every atom within 0.09 Å of its measured place. One Sn atom's 6 nearest O in the measured crystal lie at a mean of 1.97 Å, and in the relaxed one the same atoms lie at a mean of 2.05 Å. Either the calculation or the measurement may be at fault, since published coordinates are often much less sure than the cell.", "The measured static permittivity is 8.53, by microwave dielectric measurement (Du et al., Journal of the Chinese Ceramic Society, 2023).", "Measured: volume 15.04 Å³/atom (diffraction)."], "notes_on_the_results": {"notes": ["Through its 12 O, Ba shares faces with 2 Ba, edges with 3 Sn and 6 Ge, and corners with 6 Ge. Through its 6 O, Sn shares edges with 3 Ba, and corners with 6 Ge. Through its 4 O, Ge shares edges with 2 Ba, and corners with 2 Ba, 2 Sn and 2 Ge (Ge–O–Ge 129°).", "The relaxed crystal is itself among the listed phases, one from the Materials Project, and the Materials Project or the COD lists a sample in its space group.", "No moments survive from a start with parallel spins.", "The band gap is indirect, from K to Γ. The least direct gap lies at Γ."]}, "run_times": {"relaxation_and_ground_state": ["r²SCAN single point, 3 runs (28 atoms): from 16 s (18 k-points) to 46 s (144 k-points) on 4 vCPUs (AMD EPYC), summing to 90 s.", "r²SCAN relaxation (28 atoms, 48 k-points, 3 steps): 9 s on 16 vCPUs (AMD EPYC).", "r²SCAN single point with band energies (28 atoms, 48 k-points, bands at 22 k-points): 14 s on 16 vCPUs (AMD EPYC).", "r²SCAN single point with band energies (28 atoms, 48 k-points, bands at 11 k-points): 29 s on 4 vCPUs (AMD EPYC).", "r²SCAN+SOC single point with band energies (28 atoms, 18 k-points, bands at 8 k-points): 25 s on 16 vCPUs (AMD EPYC).", "Together these used 21 vCPU-minutes."]}}